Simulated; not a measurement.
{"formula": "Ba2Ir2GeSi", "space_group": "P4mm", "property": "band gap", "method": {"name": "HSE06, without phonons or spin–orbit coupling", "program": "dft", "known_error": "In our tests HSE06 closed several narrow gaps, of up to 0.3 eV, and an optical one of 0.75 eV. A zero can also be false where the real crystal has a lower symmetry."}, "caution": "The crystal's structure or ground state is in some doubt; see the notes after the results.", "structure": {"cell": {"a": 4.148, "c": 9.727}, "sites": [["Ba", "1a", 0, 0, 0], ["Ba", "1b", 0.5, 0.5, 0.4129], ["Ir", "2c", 0.5, 0, 0.7097], ["Ge", "1a", 0, 0, 0.5712], ["Si", "1b", 0.5, 0.5, 0.8287]], "relaxed_in": "r²SCAN+rVV10", "starting_structure": "a calculated one from the Open Quantum Materials Database"}, "values": {"band_gap_eV": 0.0}, "ground_state": {"method": "r²SCAN+rVV10", "program": "dft", "energy_above_hull_meV_per_atom": 5, "band_gap_eV": 0.0, "band_gap_with_spin_orbit_eV": 0.0, "magnetic_order": "ferromagnetic", "kind_of_order_is_decided_in_this_method": false}, "notes_on_the_results": {"notes": ["Neither spin has a gap at the Fermi level in HSE06.", "The remaining notes are on the crystal's structure and ground state.", "The magnetic order is undecided, since a rougher run with opposed spins, which are slight within the atomic spheres, ended near or below parallel spins and wasn't followed up. DFT often gives a metal weak moments that the real one lacks, so this one's may not be real.", "The moments vanish in a run with spin–orbit coupling, so the magnetic order that is given may exist only without it."]}, "run_times": {"this_property": ["HSE06 single point with band energies (6 atoms, 147 k-points, bands at 8 k-points, spin-polarised): 60 s on 16 vCPUs (AMD EPYC)."]}}